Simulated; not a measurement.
{"formula": "LaAg3P2S8", "space_group": "C2/c", "property": "point defect", "of": {"defect": "interstitial S"}, "method": {"name": "r²SCAN supercell at one k-point, searched from several starting structures in PBEsol, corrected for its size, and set against HSE06's band edges", "program": "VASP 6.6.1, with our DFT code for the band edges and the permittivity, and pydefect 0.10.1 for the correction"}, "notes": ["Charges from +2 to −2 were calculated, in a supercell of 56 atoms whose images lie 9.5 Å apart. There, at one mean-value k-point, away from Γ, VASP relaxed 16 defect structures with PBEsol, and then, with r²SCAN, the best at each charge that the defect held. A relaxation stops, often at its first step in the second functional, once it is predicted to gain under 4 meV more in the first or 8 meV in the second, and that gain is counted. One that runs out of steps may have up to 50 meV left. The size correction (after Kumagai and Oba) uses a static permittivity of 7.1 to 12.4 by axis.", "Only its likeliest places were calculated, so a lower one may have been missed. Only the nearest neighbours are listed, so longer bonds may be left out.", "The remaining notes are on the crystal's structure and ground state.", "r²SCAN puts Cu's and Ag's filled d levels too high, so such a compound's gap is typically 0.6 to 1.1 eV too narrow, and can close."], "caution": "Some of these results are doubtful; see the notes after them.", "structure": {"cell": {"a": 16.995, "b": 9.477, "c": 9.63, "beta": 123.26}, "sites": [["Ag", "4e", 0, 0.0688, 0.25], ["Ag", "8f", 0.1488, 0.1105, 0.7663], ["La", "4e", 0, 0.4631, 0.25], ["P", "8f", 0.1003, 0.2504, 0.0679], ["S", "8f", 0.0402, 0.3131, 0.5756], ["S", "8f", 0.1256, 0.0516, 0.0173], ["S", "8f", 0.1391, 0.2494, 0.3094], ["S", "8f", 0.172, 0.3988, 0.0269]], "relaxed_in": "r²SCAN", "starting_structure": "a guess, made by putting other elements into another crystal's structure, and relaxing or resizing it with learned potentials"}, "values": {"stable_charges": null, "transition_levels": null, "formation_energy_with_fermi_level_at_valence_band_top_eV": null, "formation_energy_with_fermi_level_in_mid_gap_eV": null}, "ground_state": {"method": "r²SCAN", "program": "our DFT code", "energy_above_hull_meV_per_atom": 12, "magnetic_order": "none"}, "notes_on_the_results": {"notes": ["The band edges are HSE06's, by our DFT code, 3.0 eV apart. Aligned by the mean electrostatic potential, HSE06's valence-band top lies 0.47 eV below r²SCAN's, and its conduction-band bottom 0.27 eV above r²SCAN's, whose gap is 2.30 eV with the supercell's settings. Unless it is said below, a deep level stays put while those edges move, so its depth changes by that edge's shift.", "The defect's levels aren't settled, since at a charge of −2 the whole cell rearranged. Started from the same rearrangement, the perfect supercell gains nothing that matters in PBEsol, so the rearrangement is the defect's own, and reaches too far for this cell.", "The study goes on without counting those runs of the defect, so none of the numbers below is settled. As the Fermi level rises through the gap, the defect's charge goes from +2 to 0, then −2. (+2/0) isn't settled: at a charge of +1, its electron might trap itself in so polar a crystal, and no distortion that would trap it was calculated. Whatever that state's energy, the charges +2 and 0 cross 0.35 eV above the valence-band top and 2.69 eV below the conduction-band bottom. The charge of 0 may not be stable at all, since the state at a charge of +1 may lie lower. (0/−2) lies 2.72 eV above the valence-band top and 0.32 eV below the conduction-band bottom. It takes more than one electron at once (negative U), and there the charge −1 lies 0.90 eV higher with its hole self-trapped (and its self-interaction taken out).", "At a charge of −2, it has 1 P at 2.18 Å, 2 Ag at 2.41 to 3.00 Å and 1 La at 2.78 Å, and 2 S atoms have moved 0.7 to 0.9 Å away from it. At a charge of 0, it has 1 S at 2.10 Å, and one S atom has moved 1.0 Å away from it. At a charge of +2, it has 2 S at 2.08 Å.", "Formation energy, not settled: 0.65 eV with the Fermi level in mid-gap (−0.05 eV at the valence-band top and 0.01 eV at the conduction-band bottom), under the conditions of growth that favour the defect most, with a chemical potential, counted from the element at 0 K, of 0.00 eV for S, in equilibrium with elemental S. Under the conditions that favour it least, it costs 0.51 eV more. Where the energy is below zero, the defect would form until it had moved the Fermi level. These energies put the crystal 12 meV per atom above its competing phases of other formulas, which is within the functional's error, so it is taken as level with them, which narrows the chemical potentials' range or fixes them.", "At a charge of +2 and −2 at least one starting structure didn't settle, or rearranged the whole cell, and is left out. Much of the conduction-band bottom lies on La, whose 4f levels r²SCAN misplaces, so the defect's levels are less sure than usual.", "These further numbers aren't settled. A state at a charge of +1 isn't counted, since this method can't put a further, loosely held hole on the same footing as the trapped first one. Another state at a charge of −2 isn't counted, since the whole cell rearranged. If they are counted, then by r²SCAN's own states, at +2, +1, 0, −1 and −2, without the trapped one, the metastable (+2/+1) lies 0.74 eV above the valence-band top, and (0/−2) lies 0.97 eV below the conduction-band bottom. A carrier in a wide orbital is counted from its band edge there, and moves with it from r²SCAN to HSE06. The energy of so spread a hole depends on the cell. At its one k-point, the perfect crystal's highest filled level lies 0.02 eV below the valence-band top. The distortion that traps the hole costs 0.85 eV, so that its light would peak at 0.37 eV."], "on_the_method": {"known_error": "This sort of defect wasn't checked systematically, but donors' levels deeper than 0.1 eV were 0.4 eV from measured ones on average, and anion vacancies' 0.6 eV; formation energies were 0.5 eV off for Schottky and Frenkel pairs, nearly all in halides, and a like calculation of neutral oxygen vacancies was 0.8 eV off."}}, "run_times": {"this_property": ["Our DFT code, r²SCAN single point (28 atoms, 16 k-points): 10 s on 4 vCPUs (AMD EPYC).", "Our DFT code, HSE06 single point with band energies (28 atoms, 16 k-points, bands at 4 k-points): 3.6 min on 32 vCPUs (Intel Xeon).", "Our DFT code, r²SCAN single point with band energies (28 atoms, 3×3×3 k-mesh, bands at 4 k-points): 15 s on 16 vCPUs (Intel Xeon).", "Our DFT code, r²SCAN DFPT Γ-point phonons, permittivity and Born charges with their ground state (28 atoms, 3×3×3 k-mesh, further k-points of its own for the field's response): 4.0 min on 16 vCPUs (Intel Xeon).", "pydefect, finite-size charge corrections, 26 runs: 2 to 4 s each on 4 vCPUs (AMD EPYC), summing to 68 s.", "Its runs, timed or not, include those on the perfect crystal, and any on an element, but not those behind its hull of competing phases."]}}